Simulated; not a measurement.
{"formula": "PdGa5", "space_group": "I4/mcm", "property": "electron–phonon coupling and superconductivity", "method": {"name": "Harmonic phonons and their coupling to the electrons by linear response in r²SCAN, without spin–orbit coupling, and then the isotropic Eliashberg equations, with an assumed μ* of 0.13, the conventional value (arXiv:cond-mat/9604124), which we take at the phonons' root mean square energy", "program": "dft", "known_error": "In our tests on 39 superconductors it gave 0.3 to 5.5 times the measured transition temperature, and typically 1.3 times, on 20 its λ was typically 1.5 times the value inferred from experiment, and a few metals that hardly superconduct, or don't, got transitions of up to 12 K."}, "notes": ["The mesh of phonons stands for a supercell 13 Å wide. The electrons' smearing of 0.4 eV, with which the phonons were calculated, can hide a weak charge-density wave. For the sums over the Fermi surface, the phonons and their coupling were interpolated onto a much denser mesh.", "Our own script gets the gap at 0 K, which is Δ and not 2Δ, from the isotropic transition by Mitrović's fit, the coherence length from that gap, and the penetration depth from λ and the plasma energy, as means over directions for a crystal without defects."], "caution": "Some of these results are doubtful; see the notes after them.", "structure": {"cell": {"a": 6.434, "c": 9.916}, "sites": [["Pd", "4a", 0, 0, 0.25], ["Ga", "4c", 0, 0, 0], ["Ga", "16l", 0.1453, 0.6453, 0.1395]], "relaxed_in": "r²SCAN", "starting_structure": "a measured one from the Crystallography Open Database"}, "values": {"electron_phonon_coupling_lambda": 0.5, "lambda_by_the_element_that_moves": {"Pd": 0.07, "Ga": 0.43}, "three_lowest_branches_share_of_lambda_percent": 22, "most_strongly_coupled_share_of_the_zone_that_gives_half_of_lambda_percent": 45, "superconducting_temperature_K": 0.77, "superconducting_temperature_at_other_mu_star_K": {"0.10": 1.3, "0.16": 0.4}, "superconducting_temperature_anisotropic_K": 0.79, "superconducting_temperature_by_mcmillans_formula_K": 0.91, "superconducting_temperature_by_allen_and_dynes_formula_K": 0.93, "superconducting_gap_meV": 0.12, "london_penetration_depth_nm": 47, "coherence_length_nm": 1100, "sommerfeld_coefficient_with_phonon_enhancement_mJ_per_K2_per_mol_of_formula_units": 4.2, "states_of_both_spins_at_fermi_level_per_eV_per_atom": 0.2, "plasma_energy_eV": 5.1, "root_mean_square_fermi_speed_1e6_m_per_s": 0.93, "coupling_weighted_logarithmic_mean_phonon_energy_meV": 10, "coupling_weighted_root_mean_square_phonon_energy_meV": 13, "lambda_times_mean_square_phonon_energy_meV2": 87, "phonon_energy_below_which_half_of_lambda_lies_meV": 10, "highest_phonon_energy_meV": 34}, "measured": ["The measured electron–phonon coupling is 0.49, by McMillan's formula from the critical temperature, on a cluster of single crystals (Ryżyńska et al., The Journal of Physical Chemistry C, 2021).", "The measured superconducting critical temperature is 1.6 K, by magnetisation and heat capacity (Ryżyńska et al., Journal of Physical Chemistry C, 2021).", "The coupling isn't measured directly. It is fitted to a tunnelling spectrum, or worked out from the critical temperature with an assumed Coulomb repulsion."], "ground_state": {"method": "r²SCAN", "program": "dft", "energy_above_hull_meV_per_atom": 12, "magnetic_order": "none"}, "notes_on_the_results": {"notes": ["The anisotropic transition temperature is from equations that let the gap vary over the Fermi surface, and follow the density of states away from the Fermi level. At a quarter of that temperature, the middle 90% of the states at the Fermi level have gaps of 0.097 to 0.139 meV, a spread of 35% of their mean. With a transition under 1 K, that spread is unsure, and isn't among the values.", "With an eighth of the points on the mesh for the Fermi surface, λ comes out 1% lower, and the transition within 0.1 K. The full mesh's density of states is within 3% of the converged one. The phonons' own mesh wasn't refined."]}, "run_times": {"this_property": ["r²SCAN single point, 2 runs (12 atoms): 12 s (75 k-points) and 32 s (432 k-points) on 4 vCPUs (Intel Xeon).", "r²SCAN relaxation (12 atoms, 200 k-points, 2 steps): 8 s on 16 vCPUs (Intel Xeon).", "r²SCAN DFPT electron–phonon coupling with its ground state, Boltzmann resistivity and Eliashberg equations (12 atoms, 6×6×6 k-mesh, 2×2×2 q-mesh, 14×14×14 fine k- and q-mesh): 13 min on 60 vCPUs (Intel Xeon).", "Together these used 13 vCPU-hours."]}}